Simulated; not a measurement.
{"material": "amorphous Al₀.₈La₀.₂O₁.₅ on GaN", "family": "amorphous insulators on GaN and silicon carbide", "design": {"channel": "GaN", "host": "Al", "guest": "La", "share": 0.2, "nitrogen": 0}, "what": "one cell of amorphous Al₀.₈La₀.₂O₁.₅", "formula": "Al37La9O69", "method": "Quenched from the melt with the learned potential PET-MAD, which also gave the vibrations, and relaxed with its cell in r²SCAN (our DFT code). The gap with vibrations is from one snapshot, so its difference from the gap at rest is noisy. A gap is at Γ. It passes over one filled level for every 20 anions, and up to as many empty ones that are spread over fewer than ten atoms. Our DFT code is version 0.2.0, and VASP is version 6.6.1, in our patched build r10. PET-MAD gives forces in two ways, as the gradient of its energy and by a quicker direct prediction, which needn't agree with it. This cell was quenched with the gradient, and the glasses in the method's own check against measurements with the direct forces. The optical permittivity is from r²SCAN in VASP.", "check_against_measurements": {"summary": "Barriers for holes were compared with 18 photoemission values from three groups, mostly of simple oxides on GaN. A change of insulator within one group's values was 0.63 eV off, against 1.03 eV for predicting no change, but among the metal oxides alone it was hardly better than predicting no change. Barriers for electrons failed the same check (1.6 eV off, no better than no change), and oxynitrides, the interface's own dipole and the other properties are unchecked.", "properties": {"barrier for holes": {"bar": "missed, with an error in a change of 0.63 eV, where 0.5 was allowed and predicting no change gives 1.03", "least_change_taken_as_resolved": "0.65 eV"}}, "failed": {"barrier for electrons": "an error in a change of 1.63 eV, against a bar of 0.50 and 1.60 for predicting no change"}}, "known_limit": "Against 12 measured cases on GaN and SiC, ten of this method's conduction edges were within about 0.8 eV, as often high as low. MgO's was about 3 eV too low, and that of an oxide of Al and Ti 1.5 eV too high. So a change in the barrier for electrons between insulators was no better than predicting none.", "caveats": ["By our own rule, a cell is partly crystallised if its cations' strongest Bragg peak is over half a perfect crystal's. Glassy ones have 0.15 to 0.4 of it, and some lie between.", "The hybrid's gaps of these glasses can miss those of real films by about 2 eV either way. Silica's is 9.9 eV against a measured 8.9 (Afanas'ev and Stesmans, 2000), and MgO's barriers on GaN are 2.3 eV for holes and 0.1 for electrons, against a measured 1.2 and 2.8 (Supardan and colleagues, 2019)."], "quench_ps": 13.8, "partly_crystallised": false, "density_g_cm3": 3.673, "optical_permittivity_zz": 2.879, "gap_ev": {"r2scan": 4.295, "hse06": 5.345, "dielectric_dependent_pbe0": 7.014, "dielectric_dependent_pbe0_with_vibrations": 6.708}, "cations": {"Al": {"anions_around": 4.243, "median_bond_angstrom": 1.774}, "La": {"anions_around": 6.556, "median_bond_angstrom": 2.484}}, "largest_force_left_ev_angstrom": 0.06, "structure_from_learned_potential": {"lattice_angstrom": [[11.478, 0.0, 0.0], [0.0, 11.478, 0.0], [0.0, 0.0, 11.478]], "sites_fractional": [["Al", 0.98, 0.4794, 0.5604], ["O", 0.1216, 0.9374, 0.9445], ["O", 0.6723, 0.6776, 0.6481], ["O", 0.4476, 0.1986, 0.9738], ["O", 0.2922, 0.5586, 0.7392], ["O", 0.5259, 0.9351, 0.0738], ["Al", 0.6184, 0.7018, 0.3157], ["Al", 0.038, 0.752, 0.5819], ["O", 0.3611, 0.8155, 0.7383], ["Al", 0.5054, 0.534, 0.4475], ["O", 0.3757, 0.3536, 0.7902], ["O", 0.0523, 0.73, 0.4266], ["Al", 0.9928, 0.2828, 0.777], ["La", 0.3928, 0.5261, 0.9413], ["La", 0.3028, 0.7916, 0.4143], ["O", 0.7089, 0.4366, 0.7302], ["O", 0.2571, 0.3511, 0.0032], ["La", 0.4833, 0.2562, 0.4493], ["O", 0.6997, 0.1548, 0.736], ["O", 0.6527, 0.9664, 0.5623], ["Al", 0.7155, 0.2972, 0.7886], ["Al", 0.7803, 0.0681, 0.06], ["O", 0.6435, 0.1146, 0.0061], ["O", 0.0712, 0.8541, 0.1721], ["Al", 0.749, 0.436, 0.4052], ["Al", 0.3259, 0.261, 0.8973], ["O", 0.1992, 0.7468, 0.5899], ["O", 0.9764, 0.3628, 0.6519], ["O", 0.15, 0.711, 0.8483], ["O", 0.0822, 0.4577, 0.446], ["O", 0.5505, 0.5679, 0.8099], ["O", 0.2401, 0.1444, 0.8548], ["O", 0.3017, 0.8553, 0.1729], ["O", 0.0552, 0.8811, 0.698], ["Al", 0.6667, 0.4982, 0.8869], ["Al", 0.7152, 0.6749, 0.043], ["O", 0.2778, 0.3453, 0.5454], ["O", 0.8547, 0.3361, 0.3235], ["O", 0.5204, 0.0016, 0.807], ["Al", 0.2157, 0.0493, 0.9704], ["Al", 0.1109, 0.3919, 0.0112], ["O", 0.8564, 0.5275, 0.4861], ["Al", 0.5835, 0.2538, 0.0245], ["O", 0.4761, 0.1343, 0.6171], ["O", 0.8726, 0.0292, 0.6442], ["O", 0.8381, 0.0153, 0.9234], ["Al", 0.3207, 0.4875, 0.265], ["Al", 0.8052, 0.865, 0.888], ["O", 0.06, 0.3757, 0.8716], ["O", 0.9307, 0.7825, 0.8806], ["Al", 0.5928, 0.0619, 0.6827], ["Al", 0.1831, 0.9528, 0.2011], ["Al", 0.1795, 0.3383, 0.4292], ["Al", 0.5014, 0.0464, 0.9584], ["O", 0.1915, 0.9727, 0.3497], ["Al", 0.395, 0.859, 0.0518], ["O", 0.843, 0.1782, 0.1438], ["O", 0.7333, 0.8901, 0.757], ["Al", 0.3381, 0.4316, 0.6642], ["Al", 0.8979, 0.314, 0.1787], ["Al", 0.7878, 0.9028, 0.6176], ["O", 0.8734, 0.7842, 0.5693], ["Al", 0.0661, 0.8403, 0.8473], ["O", 0.2446, 0.3492, 0.2813], ["O", 0.0481, 0.5354, 0.0275], ["O", 0.8527, 0.2574, 0.8393], ["O", 0.5784, 0.8696, 0.3228], ["O", 0.3097, 0.5481, 0.1267], ["O", 0.6302, 0.7334, 0.1655], ["O", 0.6185, 0.541, 0.0383], ["O", 0.4143, 0.9297, 0.5051], ["O", 0.6775, 0.5253, 0.2888], ["O", 0.1147, 0.2058, 0.3626], ["O", 0.8493, 0.688, 0.1184], ["O", 0.7595, 0.962, 0.1709], ["O", 0.7876, 0.5855, 0.9142], ["Al", 0.6741, 0.454, 0.1556], ["O", 0.0089, 0.1296, 0.7729], ["La", 0.3244, 0.0068, 0.6787], ["Al", 0.6087, 0.533, 0.6588], ["La", 0.9111, 0.8168, 0.2893], ["O", 0.605, 0.3204, 0.1556], ["O", 0.8334, 0.4398, 0.1174], ["La", 0.174, 0.701, 0.0836], ["La", 0.967, 0.5718, 0.8316], ["O", 0.0504, 0.3125, 0.1343], ["O", 0.4678, 0.4835, 0.5927], ["O", 0.6734, 0.3037, 0.4485], ["O", 0.6505, 0.5277, 0.5016], ["O", 0.4864, 0.6724, 0.3924], ["O", 0.2451, 0.5977, 0.3442], ["O", 0.0214, 0.5999, 0.2403], ["O", 0.7477, 0.7283, 0.3914], ["Al", 0.9291, 0.562, 0.1281], ["Al", 0.0249, 0.0274, 0.6613], ["O", 0.3871, 0.728, 0.9774], ["O", 0.9438, 0.0175, 0.3842], ["La", 0.7729, 0.1448, 0.353], ["O", 0.6356, 0.3448, 0.9124], ["Al", 0.8459, 0.1036, 0.7904], ["O", 0.6883, 0.7987, 0.9571], ["Al", 0.087, 0.061, 0.4171], ["Al", 0.6259, 0.8873, 0.1769], ["Al", 0.1608, 0.2338, 0.2124], ["Al", 0.7701, 0.6582, 0.5254], ["O", 0.1318, 0.0637, 0.5634], ["O", 0.0134, 0.608, 0.6396], ["O", 0.1897, 0.0979, 0.1293], ["O", 0.3528, 0.9819, 0.9687], ["Al", 0.0952, 0.5935, 0.3697], ["La", 0.5543, 0.7816, 0.7923], ["O", 0.5732, 0.0974, 0.3714], ["Al", 0.5487, 0.963, 0.4401], ["Al", 0.2538, 0.7053, 0.7278], ["O", 0.4413, 0.441, 0.3479]]}, "structure_after_r2scan": {"lattice_angstrom": [[11.625, 0.167, 0.019], [0.167, 11.443, -0.135], [0.019, -0.135, 11.397]], "sites_fractional": [["Al", 0.9789, 0.477, 0.5595], ["O", 0.1229, 0.9421, 0.9434], ["O", 0.6715, 0.6787, 0.6497], ["O", 0.4474, 0.2022, 0.9738], ["O", 0.2996, 0.5616, 0.7416], ["O", 0.5228, 0.9356, 0.076], ["Al", 0.6185, 0.7038, 0.3163], ["Al", 0.0376, 0.7491, 0.5856], ["O", 0.3609, 0.8182, 0.7345], ["Al", 0.5079, 0.5337, 0.4432], ["O", 0.3765, 0.3518, 0.7883], ["O", 0.0512, 0.7336, 0.429], ["Al", 0.9885, 0.2796, 0.774], ["La", 0.3993, 0.5257, 0.9393], ["La", 0.3013, 0.7923, 0.4169], ["O", 0.7077, 0.4344, 0.7256], ["O", 0.2535, 0.3519, 0.0012], ["La", 0.4879, 0.2583, 0.4563], ["O", 0.6969, 0.151, 0.7368], ["O", 0.6486, 0.9621, 0.5649], ["Al", 0.712, 0.2958, 0.7829], ["Al", 0.7768, 0.0674, 0.0613], ["O", 0.6403, 0.1126, 0.0072], ["O", 0.072, 0.8508, 0.1734], ["Al", 0.7494, 0.4361, 0.4052], ["Al", 0.3257, 0.2618, 0.8954], ["O", 0.1981, 0.7402, 0.5907], ["O", 0.9791, 0.3586, 0.6476], ["O", 0.152, 0.7128, 0.8503], ["O", 0.084, 0.4602, 0.4464], ["O", 0.5526, 0.5699, 0.8083], ["O", 0.2415, 0.1455, 0.8537], ["O", 0.2989, 0.8534, 0.1691], ["O", 0.0511, 0.8765, 0.6988], ["Al", 0.6691, 0.4985, 0.8837], ["Al", 0.7197, 0.6752, 0.041], ["O", 0.2812, 0.3476, 0.5447], ["O", 0.8538, 0.3354, 0.3231], ["O", 0.5177, 0.0019, 0.8093], ["Al", 0.2153, 0.0521, 0.9695], ["Al", 0.1081, 0.3878, 0.0107], ["O", 0.8549, 0.5259, 0.4878], ["Al", 0.5831, 0.2555, 0.0203], ["O", 0.4758, 0.1343, 0.6208], ["O", 0.8698, 0.0248, 0.6446], ["O", 0.8378, 0.0156, 0.9241], ["Al", 0.3218, 0.4852, 0.2631], ["Al", 0.8043, 0.8652, 0.8886], ["O", 0.0518, 0.371, 0.8731], ["O", 0.9322, 0.7842, 0.8834], ["Al", 0.5908, 0.0593, 0.6868], ["Al", 0.1799, 0.9516, 0.199], ["Al", 0.1824, 0.3401, 0.4297], ["Al", 0.4989, 0.0477, 0.9624], ["O", 0.1906, 0.9721, 0.3485], ["Al", 0.3945, 0.8604, 0.051], ["O", 0.8431, 0.1768, 0.142], ["O", 0.7308, 0.8916, 0.7593], ["Al", 0.3429, 0.4331, 0.6634], ["Al", 0.8983, 0.3115, 0.1776], ["Al", 0.7844, 0.9006, 0.6191], ["O", 0.8719, 0.7805, 0.5719], ["Al", 0.0645, 0.8421, 0.8502], ["O", 0.2435, 0.3503, 0.2799], ["O", 0.0503, 0.5342, 0.0306], ["O", 0.8486, 0.2584, 0.8333], ["O", 0.5753, 0.8699, 0.3218], ["O", 0.3167, 0.5476, 0.1255], ["O", 0.6344, 0.733, 0.1653], ["O", 0.6246, 0.5431, 0.0362], ["O", 0.4123, 0.9331, 0.5025], ["O", 0.6779, 0.5263, 0.2889], ["O", 0.1191, 0.2073, 0.3654], ["O", 0.8518, 0.6874, 0.117], ["O", 0.7551, 0.9639, 0.1731], ["O", 0.788, 0.5851, 0.9089], ["Al", 0.678, 0.4555, 0.153], ["O", 0.0058, 0.1254, 0.7736], ["La", 0.3244, 0.0124, 0.6805], ["Al", 0.6096, 0.5342, 0.6562], ["La", 0.9112, 0.8143, 0.2905], ["O", 0.6102, 0.324, 0.1509], ["O", 0.8365, 0.4396, 0.1168], ["La", 0.1774, 0.6977, 0.0843], ["La", 0.9695, 0.5732, 0.834], ["O", 0.0493, 0.3106, 0.1348], ["O", 0.4711, 0.4813, 0.59], ["O", 0.6756, 0.3062, 0.4505], ["O", 0.65, 0.5301, 0.5], ["O", 0.4868, 0.6736, 0.3918], ["O", 0.2429, 0.5991, 0.3402], ["O", 0.0163, 0.5996, 0.2463], ["O", 0.7457, 0.7309, 0.3933], ["Al", 0.9309, 0.5599, 0.1308], ["Al", 0.021, 0.0222, 0.6595], ["O", 0.3933, 0.729, 0.9721], ["O", 0.9457, 0.0225, 0.3844], ["La", 0.7742, 0.1454, 0.3523], ["O", 0.6316, 0.346, 0.9077], ["Al", 0.8445, 0.1025, 0.7912], ["O", 0.6912, 0.8016, 0.96], ["Al", 0.0872, 0.0633, 0.4179], ["Al", 0.6254, 0.8874, 0.1763], ["Al", 0.1604, 0.2344, 0.2138], ["Al", 0.7696, 0.6594, 0.5261], ["O", 0.1291, 0.059, 0.5655], ["O", 0.013, 0.6056, 0.6407], ["O", 0.188, 0.0973, 0.13], ["O", 0.3526, 0.9851, 0.9706], ["Al", 0.0963, 0.5952, 0.3716], ["La", 0.5538, 0.7834, 0.7953], ["O", 0.5763, 0.0973, 0.3762], ["Al", 0.5471, 0.9639, 0.442], ["Al", 0.2567, 0.7081, 0.7293], ["O", 0.4412, 0.4394, 0.346]]}, "run_times": ["r²SCAN and HSE06 on the channel's crystal in our DFT code (4 atoms): 11 s on 16 vCPUs (Intel Xeon).", "melt and quench of the insulator on the channel with PET-MAD, 10 runs (302 atoms): 1,534 to 2,166 s each on 16 vCPUs (AMD EPYC, Intel Xeon).", "r²SCAN relaxation of the stack in our DFT code, 10 runs (392 atoms): 335 to 728 s each on 16 vCPUs (AMD EPYC, Intel Xeon).", "melt, quench and vibrations of the glass with PET-MAD, on its energy's gradient, 6 runs (115 atoms): 4,424 to 4,764 s each on 4 vCPUs (AMD EPYC).", "r²SCAN relaxation of the glass in our DFT code, 6 runs (115 atoms): 152 to 346 s each on 16 vCPUs (Intel Xeon).", "levels of the glass in our DFT code, once with HSE06 and twice with dielectric-dependent PBE0, 6 runs (115 atoms): 181 to 581 s each on 16 vCPUs (AMD EPYC, Intel Xeon)."]}